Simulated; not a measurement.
{"formula": "MgSc2O4", "space_group": "Fd-3m", "property": "surface energy and band edges", "of": {"face": "(1 1 0)", "termination": "half a plane of O, with half a plane of Sc at 0.11 Å, half a plane of O at 0.22 Å and MgScO2 at 1.66 Å beneath it as cut"}, "method": {"name": "r²SCAN on a slab, with HSE06 for the band edges that are marked so", "program": "dft", "known_error": "In our tests on ten faces, ionisation energies were on average 0.4 eV off in HSE06 and 0.8 in r²SCAN, and up to 1.1 and 1.7 too low (MgO), and seven faces' affinities 0.3 and 0.4 eV off on average, and up to 0.9 and 1.2; the surface energy is untested."}, "notes": ["The band edges are the crystal's own, and leave out the face's states in the gap.", "The cut isn't flat, but goes round some atoms.", "The cut breaks 14.8 Sc–O (2.11 Å) and 3.7 Mg–O (2.03 Å) bonds per nm², for the two new faces together.", "The slab is bare and stoichiometric. A learned potential (PET-OMat) chose its cut and starting positions, from which r²SCAN relaxed it, with its middle held. A reconstruction may have been missed.", "The remaining notes are on the crystal's structure and ground state.", "The gap in r²SCAN is typically 20 to 30% too narrow, by our tests."], "structure": {"origin_choice": 2, "cell": {"a": 8.746}, "sites": [["Mg", "8a", 0.125, 0.125, 0.125], ["Sc", "16d", 0.5, 0.5, 0.5], ["O", "32e", 0.2588, 0.2588, 0.2588]], "relaxed_in": "r²SCAN", "starting_structure": "a calculated one from the Alexandria database", "slab": {"atoms": 84, "thickness_A": 18.6, "surface_cell": {"a": 6.18, "b": 8.75, "gamma": 90.0}}}, "values": {"surface_energy_J_per_m2": 1.84, "ionisation_energy_eV": 6.63, "electron_affinity_eV": 2.18, "ionisation_energy_hse06_eV": 7.35, "electron_affinity_hse06_eV": 1.62, "gap_at_face_eV": 3.55, "filled_surface_states_above_valence_top_eV": 0.9, "tensile_surface_stress_averaged_over_directions_N_per_m": -1.0, "outer_atoms_move_out_from_slab_middle_A": {"O": -0.12}}, "ground_state": {"method": "r²SCAN", "program": "dft", "energy_above_hull_meV_per_atom": 45, "magnetic_order": "none"}, "run_times": {"this_property": ["The learned potential PET-OMat, first guess at the structure, which DFT may not use (14 atoms): 11 s on 4 vCPUs (AMD EPYC).", "The learned potential PET-OMat, screening and relaxations of candidate slabs, 3 runs (at most 128 atoms): from 97 s (1 face) to 5.8 min (8 faces) on 16 vCPUs, summing to 9.4 min.", "r²SCAN single point, 12 runs: from 14 s (84 atoms, 2 k-points, cell with vacuum) to 5.7 min (140 atoms, 45 k-points, cell with vacuum) on 16 vCPUs (AMD EPYC), summing to 14 min.", "r²SCAN single point, 3 runs: from 8 s (14 atoms, 96 k-points) to 34 s (56 atoms, 4 k-points, cell with vacuum) on 4 vCPUs (AMD EPYC), summing to 58 s.", "r²SCAN single point, 4 runs: from 7 s (28 atoms, 54 k-points) to 1.8 min (84 atoms, 8 k-points, cell with vacuum) on 4 vCPUs, summing to 3.8 min.", "r²SCAN relaxation in a fixed cell (84 atoms, 6 k-points, cell with vacuum, 5 steps): 44 s on 16 vCPUs (AMD EPYC).", "r²SCAN relaxation in a fixed cell (84 atoms, 4 k-points, cell with vacuum, 5 steps): 3.4 min on 4 vCPUs (Intel Xeon Platinum 8259CL).", "r²SCAN relaxation in a fixed cell, 6 runs (cell with vacuum): from 19 s (56 atoms, 6 k-points, 6 steps) to 1.8 min (140 atoms, 6 k-points, 5 steps) on 16 vCPUs (AMD EPYC), summing to 4.9 min.", "r²SCAN single point with band energies, 4 runs (cell with vacuum): from 77 s (112 atoms, 8 k-points, bands at 14 k-points) to 3.3 min (140 atoms, 8 k-points, bands at 17 k-points) on 16 vCPUs (AMD EPYC), summing to 8.8 min.", "r²SCAN single point with band energies, 2 runs (14 atoms, bands at 1 k-point): 5 s (3×3×3 k-mesh) and 6 s (4×4×4 k-mesh) on 4 vCPUs (AMD EPYC).", "HSE06 single point, 5 runs: from 7 s (14 atoms, 3×3×3 k-mesh) to 2.2 min (84 atoms, 4 k-points, cell with vacuum) on 16 vCPUs (AMD EPYC), summing to 5.7 min.", "Together these used 12 vCPU-hours.", "These runs were for 4 cuts of its faces together."]}}